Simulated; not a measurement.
{"formula": "SnS2", "space_group": "Fd-3m", "property": "elastic stiffness", "method": {"name": "r²SCAN, from the stresses under strains of about 1% with the atoms relaxed, at 0 K", "program": "dft", "known_error": "In our tests of r²SCAN on semiconductors and insulators without moments, the bulk modulus was typically 6% from the measured one (167 crystals), and the shear modulus 4%, mostly too high (57)."}, "notes": ["The constants are the independent ones, in Voigt's notation.", "The first three moduli are a polycrystal's, as Hill's means of Reuss's and Voigt's bounds, and they give the sound speeds and the Debye temperature. The hydrostatic bulk modulus is a single crystal's, in the limit of zero pressure. The minimum conductivity is Cahill's estimate of what vibrations alone would carry in the same solid fully disordered, at high temperature, and isn't the crystal's.", "An elastically stable crystal can still have unstable vibrations.", "The values leave out spin–orbit coupling.", "The remaining notes are on the crystal's structure and ground state.", "The gap in r²SCAN is typically 20 to 30% too narrow, by our tests."], "structure": {"origin_choice": 2, "cell": {"a": 10.44}, "sites": [["Sn", "16c", 0, 0, 0], ["S", "32e", 0.2469, 0.2469, 0.2469]], "relaxed_in": "r²SCAN", "starting_structure": "a calculated one from the Materials Project"}, "values": {"bulk_modulus_GPa": 44.7, "shear_modulus_GPa": 29.9, "young_modulus_GPa": 73.4, "poisson_ratio": 0.23, "elastically_stable": true, "elastic_constants_GPa": {"C11": 72.1, "C12": 31.0, "C44": 38.4}, "density_g_per_cm3": 4.27, "hydrostatic_bulk_modulus_GPa": 44.7, "bulk_modulus_bounds_GPa": [44.7, 44.7], "shear_modulus_bounds_GPa": [28.6, 31.3], "universal_anisotropy_index": 0.47, "bulk_over_shear_modulus": 1.49, "young_moduli_along_x_y_z_GPa": [53.5, 53.5, 53.5], "linear_compressibilities_along_x_y_z_per_TPa": [7.46, 7.46, 7.46], "longitudinal_sound_speed_km_per_s": 4.45, "transverse_sound_speed_km_per_s": 2.65, "mean_sound_speed_km_per_s": 2.93, "debye_temperature_K": 304, "minimum_lattice_thermal_conductivity_W_per_m_K": 0.66}, "measured": ["Measured on SnS2 (P-3m1): bulk modulus 27.9 GPa.", "Measured on SnS2 (berndtite, P-3m1): bulk modulus 29 GPa (single crystal, isothermal, linear P-V fit to 5 GPa, static compression).", "Measured on SnS2 (berndtite, P-3m1): density 4.5 g/cm³ (synthetic).", "Measured on SnS2 (hexagonal, P-3m1): density 4.5 g/cm³."], "ground_state": {"method": "r²SCAN", "program": "dft", "energy_above_hull_meV_per_atom": 0, "magnetic_order": "none"}, "run_times": {"this_property": ["r²SCAN relaxation in a fixed cell for the elastic constants (12 atoms, 4×4×4 k-mesh, 4 steps): 10 s on 16 vCPUs (AMD EPYC).", "r²SCAN relaxation in a fixed cell for the elastic constants, 2 runs (12 atoms, 4×4×4 k-mesh): 17 s (3 steps) and 41 s (4 steps) on 4 vCPUs (Intel Xeon).", "Together these used 6.5 vCPU-minutes."]}}